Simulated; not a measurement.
{"material": "amorphous SiO₂/largely crystalline HfO₂ with an oxide layer of 50% Sc and 50% Tc", "family": "dipole layers between amorphous silica and largely crystalline hafnia", "design": {"dopant": "Sc", "codopant": "Tc", "share": 50}, "added_cations_1e14_per_cm2": {"Sc": 3.63, "Tc": 3.63}, "method": "Learned potentials made this structure. NEP89 quenched the two films, and PET-MAD relaxed them, and then, with every mass set to 25 u, melted the middle of the stack at 5000 K, held it at 3200 K for 4.5 ps, cooled it to 1400 K in 9 ps and then to 100 K, and relaxed it. r²SCAN at 500 eV (PAW, Γ point, dipole correction) then relaxed it for up to 12 steps, towards 0.12 eV/Å. Atoms tagged 0 stayed where the potentials put them, and those tagged 2 moved as one body. The undoped stacks' and crystalline oxides' values were calculated beforehand in the DFT code, with the same PAW files. A threshold shift is the vacuum step of a blank, which is the same stack with a layer of HfO₂, less this stack's. In trials with Tc alone, no chain of bonds joined the silica to the hafnia in 8 of 11 cells. The shift of such a cell is that of two separate faces with the oxide between them, and not of a bonded gate stack.", "check_against_measurements": "This method missed its check: for six elements, differences between mean shifts were 0.32 V off, where 0.25 was allowed and predicting no change gives 0.44. That supports a large change's direction, and not its size. The other quantities are unchecked. Measured with Sc alone, in other stacks: −0.05 V for a whole film of its oxide, with fixed charge taken out (Adachi et al., ECS Transactions 11(4), 157, 2007). No measured shift was compared for Tc.", "limits": "There is no silicon channel, gate metal or fixed charge, and the layer was put at the interface by hand. The potentials have no explicit long-range electrostatics. PET-MAD's energies favour large dipoles more than r²SCAN's do, so it probably exaggerates differences between layers. The slab's free faces can set its gap. The melt's height is fixed by an assumed volume for each oxide, which the added thickness mostly repeats.", "note": "This is one small glass. Its step scatters from glass to glass by 0.6 to 1.2 V, depending on the layer, so only the mean of many is a prediction. A state's shares are as the DFT code divides it among the atoms, and another division would give other shares.", "zero_of_the_shifts": "The blank only adds HfO₂ to HfO₂, which should shift nothing, yet its vacuum step lies 0.26 ± 0.05 V from that of the stack with no layer, for an unknown cause. So the zero of these shifts is unsure by about that much, and those from the blank were mostly more negative than the measured ones. This layer's mean shift is negative from the blank and positive from the stack with no layer, so the calculation doesn't show which way it moves a threshold.", "threshold_shift_of_all_cells_V": {"mean": -0.241, "standard_error": 0.084, "cells": 105, "mean_from_the_stack_with_no_layer": 0.039}, "r2SCAN": {"vacuum_step_hafnia_less_silica_eV": -1.523, "slab_gap_eV": 2.132, "highest_filled_state_shares": {"Si": 0.02, "O": 0.95, "Hf": 0.0, "Sc": 0.03, "Tc": 0.0}, "lowest_empty_state_shares": {"Si": 0.0, "O": 0.49, "Hf": 0.01, "Sc": 0.02, "Tc": 0.48}, "threshold_shift_V": 0.014, "largest_force_left_eV_per_angstrom": 0.166, "dopants": {"Sc": {"effective_coordination_number": 4.35, "oxygen_bond_angstrom": 2.022, "share_of_its_oxygens_on_Si": 0.44, "share_of_its_oxygens_on_Hf": 0.28}, "Tc": {"effective_coordination_number": 4.1, "oxygen_bond_angstrom": 1.734, "share_of_its_oxygens_on_Si": 0.0, "share_of_its_oxygens_on_Hf": 0.44}}, "Si_O_Si_bridges": 45, "oxygens_on_one_Si": 6, "O_O_bonds": 0}, "structure_from_the_learned_potentials": {"cell_angstrom": [10.5, 10.5, 31.0], "elements": "Si O O O O O O Si O Si O O Si O Si Si O O O O O O O Si O Si Si Si O Si O O Si O Si O O O Si Si O O O O O O Si Si O O O O O O Si Si O O O O O Si Si O O O O Si O Si O Si O Hf Hf O Hf Hf Hf O O Hf Hf O O Hf Hf O Hf O O O O O O O Hf O Hf Hf O O O Hf O O O O O O Hf O O Hf O O O Hf O O O Hf O O O Hf O Hf O O O O O O O Hf Hf O Hf Hf O O O O Sc O O O O O Sc O O O O O O Tc O O O Sc O Tc O O O Tc Tc O O Sc", "tags": "0001010101010001011001101010100111000001011010011110001100101100101111101222212122212212112121222111122122112211111112222221122111212121122121111111111111111111111111111111", "positions_angstrom": [[4.192, 7.309, 6.476], [10.113, 2.678, 7.152], [5.676, 0.878, 5.354], [4.443, 4.454, 12.281], [7.445, 2.252, 6.86], [5.079, 8.555, 10.354], [2.158, 2.069, 6.631], [4.633, 9.536, 11.597], [2.629, 6.923, 6.249], [1.424, 2.004, 12.712], [1.363, 6.406, 8.577], [2.505, 5.699, 10.867], [7.486, 5.762, 8.811], [6.693, 7.176, 8.698], [5.198, 10.013, 6.173], [8.472, 0.298, 10.0], [8.448, 8.192, 6.61], [7.516, 5.264, 10.35], [8.565, 7.029, 11.964], [10.499, 6.681, 6.209], [5.989, 3.708, 5.486], [3.718, 3.292, 10.329], [0.454, 7.441, 10.759], [3.377, 1.341, 7.426], [4.006, 9.327, 15.334], [1.363, 6.176, 6.949], [9.847, 10.294, 12.585], [5.959, 2.256, 6.236], [5.933, 9.525, 12.635], [1.162, 3.162, 7.312], [6.44, 9.789, 7.194], [8.819, 4.418, 12.457], [1.102, 6.09, 10.134], [9.741, 10.495, 10.971], [8.837, 1.728, 7.457], [5.156, 6.067, 6.117], [8.263, 9.516, 9.013], [6.666, 4.734, 7.856], [5.213, 7.354, 9.314], [10.409, 4.643, 12.277], [4.788, 8.552, 5.57], [6.203, 1.613, 13.186], [4.856, 5.87, 9.97], [4.737, 2.256, 7.336], [7.222, 0.577, 10.964], [1.644, 3.34, 8.868], [6.424, 5.077, 6.262], [6.925, 0.326, 12.564], [8.381, 0.016, 13.246], [5.022, 4.142, 14.813], [0.459, 0.792, 13.188], [8.926, 6.031, 8.127], [8.643, 1.626, 9.064], [3.774, 10.405, 6.842], [5.134, 5.208, 13.623], [7.808, 5.578, 11.928], [4.245, 7.67, 8.074], [7.83, 5.786, 5.762], [3.339, 8.878, 12.301], [1.404, 4.589, 6.626], [0.724, 3.457, 12.958], [10.141, 7.38, 12.173], [8.938, 6.659, 6.617], [8.978, 0.225, 6.845], [10.338, 8.778, 12.932], [2.813, 1.052, 8.924], [0.143, 4.866, 10.659], [2.442, 2.333, 9.847], [1.573, 1.877, 11.092], [3.883, 4.887, 10.799], [4.362, 0.587, 11.249], [8.029, 9.513, 7.402], [4.218, 1.572, 15.635], [9.587, 1.486, 25.219], [4.339, 9.319, 24.118], [0.841, 7.88, 25.642], [6.088, 1.484, 25.22], [1.361, 1.209, 18.996], [9.587, 6.735, 25.218], [4.518, 10.011, 21.902], [2.589, 8.203, 23.826], [7.837, 9.322, 24.121], [2.589, 6.732, 25.215], [4.05, 4.141, 21.845], [0.835, 5.44, 25.585], [0.838, 4.069, 24.116], [9.793, 6.244, 21.596], [7.833, 5.442, 25.592], [2.605, 0.165, 21.537], [0.926, 9.463, 22.056], [7.839, 2.634, 25.645], [9.431, 2.284, 14.816], [6.089, 2.955, 23.83], [0.751, 6.556, 18.53], [7.84, 7.883, 25.646], [4.338, 7.88, 25.644], [7.837, 4.072, 24.119], [2.575, 3.044, 17.968], [9.614, 10.196, 21.358], [6.4, 0.815, 21.603], [7.576, 9.417, 21.994], [2.588, 2.952, 23.824], [4.336, 2.631, 25.644], [6.217, 7.85, 21.365], [7.833, 0.193, 25.594], [9.576, 0.233, 23.634], [6.336, 6.833, 16.879], [1.208, 6.876, 21.146], [0.841, 2.631, 25.643], [2.584, 0.228, 23.633], [2.94, 5.839, 21.597], [0.386, 1.294, 17.0], [7.583, 6.443, 21.469], [4.046, 3.443, 19.784], [1.546, 7.7, 15.184], [2.673, 4.95, 19.8], [8.025, 3.839, 22.052], [0.839, 9.319, 24.117], [9.587, 8.207, 23.83], [6.084, 0.232, 23.634], [0.835, 0.19, 25.587], [4.338, 4.07, 24.117], [2.585, 5.478, 23.632], [8.4, 1.344, 21.426], [5.535, 5.158, 19.505], [6.088, 6.732, 25.218], [6.082, 5.481, 23.632], [7.274, 4.571, 20.404], [5.705, 10.493, 17.285], [0.553, 4.309, 22.001], [4.339, 0.189, 25.589], [0.737, 8.638, 17.482], [6.089, 8.205, 23.83], [5.857, 2.536, 20.581], [9.576, 5.482, 23.633], [6.718, 1.704, 18.678], [9.803, 2.97, 21.068], [9.588, 2.956, 23.83], [2.588, 1.483, 25.217], [0.772, 8.345, 19.584], [4.338, 5.438, 25.588], [4.237, 5.303, 17.43], [9.327, 5.037, 20.135], [2.255, 9.726, 19.825], [3.157, 8.012, 13.973], [0.3, 2.883, 19.294], [9.765, 3.864, 16.982], [10.293, 10.298, 19.428], [0.617, 1.34, 21.28], [8.02, 1.543, 17.049], [4.513, 2.164, 12.399], [4.396, 7.139, 21.664], [4.307, 6.526, 13.952], [3.016, 1.719, 20.269], [2.867, 0.234, 17.551], [9.59, 6.833, 16.133], [8.041, 3.051, 19.323], [0.682, 7.062, 16.578], [6.576, 5.586, 12.955], [0.289, 6.095, 12.975], [9.574, 8.139, 20.683], [4.073, 3.547, 16.504], [1.456, 5.435, 16.534], [9.527, 2.259, 16.476], [2.846, 1.994, 13.416], [5.162, 2.737, 18.034], [6.495, 0.098, 19.804], [5.196, 6.672, 18.092], [4.2, 0.092, 16.484], [3.986, 7.848, 17.881], [6.091, 7.631, 19.425], [1.195, 4.531, 18.44]]}, "structure_after_r2SCAN": {"cell_angstrom": [10.5, 10.5, 31.0], "elements": "Si O O O O O O Si O Si O O Si O Si Si O O O O O O O Si O Si Si Si O Si O O Si O Si O O O Si Si O O O O O O Si Si O O O O O O Si Si O O O O O Si Si O O O O Si O Si O Si O Hf Hf O Hf Hf Hf O O Hf Hf O O Hf Hf O Hf O O O O O O O Hf O Hf Hf O O O Hf O O O O O O Hf O O Hf O O O Hf O O O Hf O O O Hf O Hf O O O O O O O Hf Hf O Hf Hf O O O O Sc O O O O O Sc O O O O O O Tc O O O Sc O Tc O O O Tc Tc O O Sc", "tags": "0001010101010001011001101010100111000001011010011110001100101100101111101222212122212212112121222111122122112211111112222221122111212121122121111111111111111111111111111111", "positions_angstrom": [[4.192, 7.309, 6.476], [10.113, 2.678, 7.152], [5.676, 0.878, 5.354], [4.475, 4.551, 12.321], [7.445, 2.252, 6.86], [5.086, 8.592, 10.33], [2.158, 2.069, 6.631], [4.589, 9.657, 11.466], [2.629, 6.923, 6.249], [1.448, 2.023, 12.698], [1.363, 6.406, 8.577], [2.546, 5.776, 10.877], [7.486, 5.762, 8.811], [6.693, 7.176, 8.698], [5.198, 10.013, 6.173], [8.463, 0.296, 9.999], [8.448, 8.192, 6.61], [7.572, 5.244, 10.331], [8.678, 7.067, 11.882], [10.499, 6.681, 6.209], [5.989, 3.708, 5.486], [3.694, 3.342, 10.378], [0.568, 7.544, 10.788], [3.377, 1.341, 7.426], [4.569, 9.893, 15.571], [1.363, 6.176, 6.949], [9.818, 10.347, 12.608], [5.959, 2.256, 6.236], [5.79, 9.612, 12.676], [1.162, 3.162, 7.312], [6.44, 9.789, 7.194], [8.913, 4.46, 12.455], [1.15, 6.174, 10.146], [9.716, 10.522, 10.991], [8.837, 1.728, 7.457], [5.156, 6.067, 6.117], [8.263, 9.516, 9.013], [6.666, 4.734, 7.856], [5.213, 7.354, 9.314], [10.501, 4.715, 12.279], [4.788, 8.552, 5.57], [6.192, 1.677, 13.146], [4.891, 5.88, 9.986], [4.737, 2.256, 7.336], [7.188, 0.509, 10.957], [1.644, 3.34, 8.868], [6.424, 5.077, 6.262], [6.891, 0.363, 12.562], [8.332, 0.037, 13.254], [5.192, 4.566, 14.866], [0.378, 0.914, 13.194], [8.926, 6.031, 8.127], [8.643, 1.626, 9.064], [3.774, 10.405, 6.842], [5.238, 5.445, 13.547], [7.927, 5.618, 11.875], [4.245, 7.67, 8.074], [7.83, 5.786, 5.762], [3.306, 9.094, 12.25], [1.404, 4.589, 6.626], [0.892, 3.545, 12.887], [10.235, 7.454, 12.188], [8.938, 6.659, 6.617], [8.978, 0.225, 6.845], [10.332, 8.85, 12.971], [2.813, 1.052, 8.924], [0.186, 4.958, 10.658], [2.451, 2.339, 9.847], [1.592, 1.847, 11.083], [3.895, 4.938, 10.834], [4.434, 0.713, 11.107], [8.029, 9.513, 7.402], [4.545, 2.168, 15.715], [10.186, 2.219, 25.309], [4.938, 10.053, 24.208], [1.439, 8.614, 25.732], [6.687, 2.218, 25.31], [1.907, 1.982, 19.139], [10.186, 7.469, 25.308], [5.152, 10.6, 22.001], [3.188, 8.936, 23.916], [8.436, 10.056, 24.211], [3.187, 7.466, 25.305], [4.627, 4.854, 21.943], [1.433, 6.173, 25.675], [1.437, 4.802, 24.206], [10.353, 7.028, 21.695], [8.432, 6.175, 25.681], [3.236, 0.783, 21.603], [1.505, 10.203, 22.165], [8.438, 3.368, 25.735], [9.897, 2.776, 14.937], [6.687, 3.688, 23.92], [1.234, 7.236, 18.565], [8.438, 8.617, 25.736], [4.936, 8.614, 25.734], [8.435, 4.805, 24.209], [3.041, 3.669, 18.112], [10.224, 10.907, 21.416], [7.043, 1.535, 21.716], [8.192, 10.155, 22.092], [3.187, 3.686, 23.914], [4.935, 3.365, 25.734], [6.729, 8.653, 21.43], [8.432, 0.926, 25.684], [10.175, 0.966, 23.724], [6.647, 7.722, 16.941], [1.777, 7.597, 21.213], [1.439, 3.364, 25.733], [3.182, 0.962, 23.723], [3.484, 6.538, 21.677], [0.957, 1.985, 17.114], [8.15, 7.26, 21.556], [4.617, 4.119, 19.938], [2.286, 8.263, 15.207], [3.237, 5.628, 19.885], [8.595, 4.597, 22.13], [1.437, 10.052, 24.207], [10.185, 8.94, 23.92], [6.682, 0.965, 23.724], [1.433, 0.923, 25.676], [4.937, 4.803, 24.207], [3.183, 6.211, 23.722], [9.006, 2.077, 21.496], [6.082, 5.839, 19.596], [6.687, 7.466, 25.308], [6.681, 6.214, 23.722], [7.864, 5.394, 20.496], [6.169, 11.254, 17.437], [1.155, 5.027, 22.092], [4.937, 0.923, 25.679], [1.38, 9.301, 17.467], [6.688, 8.939, 23.92], [6.382, 3.187, 20.713], [10.174, 6.215, 23.723], [7.235, 2.421, 18.807], [10.366, 3.72, 21.176], [10.186, 3.69, 23.92], [3.187, 2.216, 25.307], [1.356, 9.035, 19.582], [4.936, 6.172, 25.678], [4.814, 5.926, 17.502], [9.912, 5.798, 20.241], [2.885, 10.302, 19.958], [3.911, 8.606, 13.985], [0.775, 3.618, 19.369], [10.265, 4.508, 16.999], [10.918, 10.973, 19.472], [1.187, 2.054, 21.296], [8.595, 2.165, 17.255], [4.517, 2.253, 12.342], [4.97, 7.805, 21.734], [4.51, 6.84, 13.728], [3.595, 2.378, 20.395], [3.364, 0.856, 17.742], [10.293, 7.501, 16.086], [8.513, 3.838, 19.414], [1.363, 7.714, 16.596], [6.679, 5.682, 12.861], [0.35, 6.16, 12.991], [10.17, 8.873, 20.737], [4.464, 4.148, 16.661], [2.095, 6.055, 16.648], [10.062, 2.879, 16.586], [2.885, 1.924, 13.382], [5.649, 3.402, 18.16], [7.103, 0.784, 19.926], [5.644, 7.338, 18.222], [4.663, 0.742, 16.636], [4.303, 8.382, 18.221], [6.609, 8.298, 19.503], [1.719, 5.253, 18.55]]}, "run_times": ["melt and quench of 2 cells with the learned potential PET-MAD, 64 runs (172 atoms): 2,296 to 7,483 s each on 4 vCPUs (AMD EPYC, Intel Xeon).", "r²SCAN relaxation, 128 runs (172 atoms): 174 to 1,281 s each on 16 vCPUs (AMD EPYC, Intel Xeon).", "HSE06 single point, 4 runs (172 atoms): 741 to 2,002 s each on 16 vCPUs (AMD EPYC, Intel Xeon)."]}